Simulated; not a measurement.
{"formula": "LiSb4F13", "space_group": "I-4", "property": "electric field gradients and quadrupole couplings", "method": {"name": "r²SCAN", "program": "dft", "known_error": "In our tests on 74 crystals, 83 quadrupole couplings of various elements lay typically 10% from the measured ones, and within 25% four times in five, though small ones can be far off."}, "notes": ["The gradients are for atoms at rest. Vzz is the tensor's principal value of largest size. A coupling is the size of eQVzz/h, for the isotope's tabulated quadrupole moment Q (Stone, IAEA, INDC(NDS)-0833, 2021). A site's number counts its element's sites in the structure's order.", "Spin–orbit coupling is left out, which can move the gradients at and beside Sb. In our tests it moved some heavy elements' by next to nothing, and Bi's in Bi₂Se₃ by over half.", "The remaining notes are on the crystal's structure and ground state.", "The gap of a halide in r²SCAN is typically 25 to 35% too narrow, by our tests."], "structure": {"cell": {"a": 9.762, "c": 5.544}, "sites": [["Li", "2a", 0, 0, 0], ["Sb", "8g", 0.0301, 0.2841, 0.4957], ["F", "2c", 0, 0.5, 0.25], ["F", "8g", 0.0553, 0.8595, 0.7077], ["F", "8g", 0.106, 0.3711, 0.8932], ["F", "8g", 0.0949, 0.7847, 0.247]], "relaxed_in": "r²SCAN", "starting_structure": "a guess, made by putting other elements into another crystal's structure, and relaxing or resizing it with learned potentials"}, "values": {"sites": {"Li": {"Vzz_1e21_V_per_m2": -0.09, "asymmetry": 0.0, "isotope": "7Li", "quadrupole_coupling_size_MHz": 0.087, "highest_NQR_line_MHz": 0.044}, "Sb": {"Vzz_1e21_V_per_m2": -34.5, "asymmetry": 0.16, "Vzz_axis": "at right angles to c", "isotope": "121Sb", "quadrupole_coupling_size_MHz": 452, "highest_NQR_line_MHz": 135}, "F1": {"Vzz_1e21_V_per_m2": -2.31, "asymmetry": 0.0}, "F2": {"Vzz_1e21_V_per_m2": 11.0, "asymmetry": 0.31}, "F3": {"Vzz_1e21_V_per_m2": 12.2, "asymmetry": 0.22}, "F4": {"Vzz_1e21_V_per_m2": 10.5, "asymmetry": 0.06}}}, "ground_state": {"method": "r²SCAN", "program": "dft", "energy_above_hull_meV_per_atom": 34, "magnetic_order": "none"}, "notes_on_the_results": {"notes": ["By Löwdin's projections, Sb's p orbital along the axis of Vzz holds 0.63 electrons, and the two across it 0.41 each on average. These counts move charge from anions to cations, so they compare only between sites with like neighbours, and to about 0.03 electron. In our tests such counts followed large changes of a gradient, but not always those of about 10%."]}, "run_times": {"this_property": ["r²SCAN single point with electric field gradients (18 atoms, 160 k-points): 11 s on 4 vCPUs (AMD EPYC).", "r²SCAN single point (18 atoms, 160 k-points): 19 s on 4 vCPUs (AMD EPYC).", "Together these used 2.0 vCPU-minutes."]}}